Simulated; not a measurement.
{"formula": "PdGa4Al", "space_group": "I4/mcm", "property": "optical response and colour of a metal", "method": {"name": "r²SCAN", "program": "dft", "known_error": "In our tests on 21 metals, its reflectance near 633 nm missed the measured one by 4 percentage points in the median, but by 19 to 28 in copper, TiN and AuAl₂, and in an earlier test by 38 in VN."}, "notes": ["The spectrum is that of independent particles, without local fields or spin–orbit coupling. The free electrons' damping isn't calculated, but taken as 0.1 eV. The transitions between bands are smeared by 0.1 eV, and their lifetimes, which would smooth peaks and dips, are left out.", "A reflectance is a flat surface's at normal incidence, and the colour is that of its mirror reflection in daylight. They and ε are means over polarisations. The film is free-standing and has that mean ε, and the sunlight is AM1.5G. The sphere is far smaller than the wavelength, and a value for a range is a mean over photon energy.", "The lowest plasmon is taken as the first energy at which ε₁ rises through zero with an ε₂ under 2, or under 5 if that zero is sharp. The strongest peak of energy loss can lie far higher. Over 8 eV ε₁ often grazes zero, so the plasmon can be many eV wide, and another zero could have counted. Its energy hasn't been tested against measurement."], "values": {"unscreened_plasma_energy_of_free_electrons_eV": 4.65, "least_unscreened_plasma_energy_over_polarisations_eV": 3.48, "polarisation_of_plasmon_and_onset": "along c", "lowest_plasmon_eV": 15.0, "interband_onset_eV": null, "reflectance_percent": {"450 nm": 74, "550 nm": 71, "633 nm": 70, "650 nm": 69}, "permittivity_at_633_nm": {"ε1": -10, "ε2": 45}, "interband_ε2": {"0.5 eV": 61, "0.75 eV": 54, "1 eV": 52, "1.25 eV": 59, "1.5 eV": 60, "2 eV": 43, "3 eV": 18, "5 eV": 5.7}, "plasmonic_quality_−ε1/ε2_at_633_nm": 0.23, "colour_CIELAB": {"L*": 87, "a*": 0, "b*": -2, "C*": 2}, "sunlight_absorbed_by_an_opaque_piece_percent": 30, "daylight_through_a_10_nm_film_percent": 9, "width_of_hyperbolic_range_eV": 0.0, "absorption_of_a_small_sphere_in_water_um2_per_um3": {"400 to 700 nm": 7.0, "700 to 1350 nm": 2.3}, "mean_interband_ε2_from_800_to_2500_nm": 56}, "structure": {"cell": {"a": 6.39, "c": 9.911}, "sites": [["Pd", "4a", 0, 0, 0.25], ["Ga", "16l", 0.1456, 0.6456, 0.1387], ["Al", "4c", 0, 0, 0]], "relaxed_in": "r²SCAN", "starting_structure": "a calculated one from the Alexandria database"}, "ground_state": {"method": "r²SCAN", "program": "dft", "energy_above_hull_meV_per_atom": 48, "magnetic_order": "none"}, "notes_on_the_results": {"notes": ["The free electrons' plasma energy is 4.65 eV (3.5 across c and 6.4 along c). The plasmon is given for light polarised along c, where the crystal conducts best. That polarisation's ε₁ first rises through zero at 0.97 eV, but with an ε₂ of 68 that is too damped to count as a plasmon. The lowest zero that is sharp, or has little loss, is the plasmon at 15.00 eV.", "Up to 8 eV, the mean ε₂ of the transitions between bands has a local peak of 62 at 1.4 eV. For light polarised along c, the ε₂ of the transitions between bands is already over 1 at 0.3 eV, the lowest energy that is looked at, so no onset is given. A clear window, in which it stays under 1 just above the plasmon, is looked for only where the plasmon lies under 5 eV.", "At 633 nm, by axis, ε is −0.11 + 45i across c and −30 + 44i along c. Depending on the polarisation, it reflects 66% across c and 78% along c, a contrast of 12 points.", "The absorption of a small sphere of it in water has no strong, clear peak between 0.5 and 5 eV, but rises to 73 μm² per μm³ by 5 eV. The sphere's plasmon needs ε₁ near −3.5 and a small ε₂.", "From 1.21 eV to 1.95 eV, ε₁ is negative for one polarisation and positive for another, and that is the widest of several such stretches. But to count as hyperbolic it has to be larger in size than ε₂ in both, and no such range is 0.05 eV wide. Within that stretch it comes nearest at 1.44 eV, where ε is 16 + 52i across c and −26 + 84i along c."]}, "run_times": {"this_property": ["r²SCAN single point with independent-particle optics (12 atoms, 7×7×7 k-mesh, 146 bands, k·p interpolation between the k-points): 1.9 min on 4 vCPUs (AMD EPYC)."]}}